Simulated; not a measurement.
{"formula": "Fe", "space_group": "Im-3m", "property": "sound speeds, the Debye temperature, and rough estimates of the thermal conductivity", "method": {"name": "Christoffel's equation for sound, starting from the crystal as relaxed in LAK", "program": "VASP 6.6.1", "in_general": "The elastic constants, from strained cells in the ground state's own method, give the speeds and the Debye temperature. Cahill's model gives the conductivity of a glass, and Slack's formula a rough one for the crystal, with no scattering calculated and the anharmonicity guessed from Poisson's ratio. In our test on 51 measured crystals, with r²SCAN's elastic constants, Slack's was typically off by a factor of 2.6, either way. The ground state's own program gives the stresses. Our own scripts fit the elastic constants to them, and apply the published formulas."}, "caution": "Some of these results are doubtful; see the notes after them.", "values": {"longitudinal_sound_speed_of_a_polycrystal_in_km/s": null, "shear_sound_speed_of_a_polycrystal_in_km/s": null, "Debye_mean_of_the_sound_speeds_in_km/s": null, "highest_sound_speed_in_any_direction_in_km/s": null, "lowest_sound_speed_in_any_direction_in_km/s": null, "acoustic_impedance_of_a_polycrystal_in_MRayl": null, "Debye_temperature_from_the_elastic_constants_in_K": null, "least_lattice_thermal_conductivity_at_300_K_by_Cahill's_model_in_W/(m_K)": null, "lattice_thermal_conductivity_at_300_K_by_Slack's_formula_in_W/(m_K)": null}, "structure": {"cell": {"a": 2.935}, "sites": [["Fe", "2a", 0, 0, 0]], "relaxed_in": "LAK", "starting_structure": "a measured one from the Crystallography Open Database"}, "notes_on_the_results": {"notes": ["Sound, from the elastic constants by VASP's LAK: not settled. A strained cell lies 3.7 meV per atom lower than it would if its stress were linear in the strain, so the stresses give no reliable elastic constants. That can happen where a strain lets an open shell's orbitals or spins settle into another state, or where the crystal is near an instability."]}, "run_times": {"this_calculation": ["The learned potential PET-OMat, finite-difference Hessian to precondition DFT's relaxation, 3 runs (1 atom): 1 s each on 4 vCPUs (AMD EPYC), summing to 3 s.", "VASP, LAK relaxation in a fixed cell for the elastic constants (1 atom, 32×32×32 k-mesh, spin-polarised, 1 step): 7.6 min on 32 vCPUs (Intel Xeon).", "VASP, LAK relaxation in a fixed cell for the elastic constants, 2 runs (1 atom, 32×32×32 k-mesh, spin-polarised, 1 step): 91 s to 12 min each on 16 vCPUs (AMD EPYC).", "Together these used 7.6 vCPU-hours."]}}